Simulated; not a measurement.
{"formula": "Pd5S2", "space_group": "C2/c", "property": "Bader charges", "method": {"name": "r²SCAN, with Bader's analysis of the density", "program": "our DFT code", "known_error": "In our tests on over 100 crystals, our DFT code's and VASP's mean charges of an element differed by 0.01 e in the median, and by about 0.3 e at most, in perchlorates, where our DFT code's match a calculation with all the electrons."}, "notes": ["Sites are numbered by element in the order of the structure's list, and are given only where an element's atoms differ by 0.05 e or more.", "A Bader charge is not an oxidation state: in a salt it's usually smaller, and in an alloy it also counts how the atoms share the space.", "Our own script averages the atoms' charges, and gives any maximum of the density on a bond between two like atoms of a non-metal or metalloid to those atoms.", "Electrons between the atoms, as in an electride, count as an atom's unless the density has a maximum there."], "values": {"mean_charges_e": {"Pd": 0.16, "S": -0.41}, "charges_of_unlike_sites_e": {"Pd1": 0.24, "Pd2": 0.1, "Pd3": 0.19}, "mean_basin_volumes_Å3": {"Pd": 15.6, "S": 14.4}}, "structure": {"cell": {"a": 13.492, "b": 5.828, "c": 5.487, "beta": 98.43}, "sites": [["Pd", "4e", 0, 0.137, 0.25], ["Pd", "8f", 0.0995, 0.4424, 0.9295], ["Pd", "8f", 0.2196, 0.1331, 0.2648], ["S", "8f", 0.1183, 0.1838, 0.6163]], "relaxed_in": "r²SCAN", "starting_structure": "a calculated one from the Alexandria database"}, "ground_state": {"method": "r²SCAN", "program": "our DFT code", "energy_above_hull_meV_per_atom": 59, "magnetic_order": "none"}, "run_times": {"this_property": ["Our DFT code, r²SCAN single point with Bader charges (14 atoms, 420 k-points): 18 s on 16 vCPUs (AMD EPYC)."]}}